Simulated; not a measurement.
{"formula": "CaSn2F6", "space_group": "C2/c", "property": "orbital make-up of the electronic states", "method": {"name": "r²SCAN, with Löwdin's projections of the states", "program": "our DFT code", "known_error": "In our tests on 61 crystals, our DFT code and VASP agreed within 0.05 eV on a centre and 1 point on a share nine times in ten, but another choice of orbitals often changes a share by 10 to 60% of itself, and typically moves a centre by 0.1 eV, or by 0.3 for an early metal's d and 0.7 for a metal's p."}, "notes": ["Our DFT code projects the states on free atoms' orbitals, made orthogonal by Löwdin's method, and our own script averages over energy, so counts and shares are approximate.", "A shell's centre is the mean energy of the middle 80% of its filled states, over all its element's atoms, and its marks are the means around their 10% and 90% points. Its count includes its share of the bonds, so a formally empty shell has one too.", "What a shell has below the lowest energy that is counted, as in the 2s bands of N, O and F, is left out, so its count can be short.", "Energies are from the valence-band top, and states are counted down to −12 eV, or −17 for Sn 5s. A shell may have gaps between its marks, so its centre is a mean and needn't be a level. Weight in a distant band can pull a mark far out, and the centre too.", "The shares of the highest filled and the lowest empty state are means over any states that are degenerate with them. Those within 0.3 eV can differ, since a flatter band nearby can outweigh that state.", "The rest of the states lies in shells that aren't named, such as most elements' outer s, or in no orbital, as between the atoms. Most metals' empty p shells aren't projected on, so their neighbours' counts and shares take in part of that weight.", "The empty d shell of Ca is projected on for the shares, and not for the counts.", "The d shell of Ca is wide enough to take in part of the neighbours' states, so its weight in the filled states can be too high.", "These states are calculated without spin–orbit coupling, which would split Sn 5p.", "The remaining notes are on the crystal's structure and ground state.", "The gap of a halide in r²SCAN is typically 25 to 35% too narrow, by our tests."], "caution": "The crystal's structure or ground state is in some doubt; see the notes after the results.", "values": {"filled_shells": {"Sn 5s": {"electrons_per_atom": 1.6, "centre_eV": -3.5, "lower_mark_eV": -7.5, "upper_mark_eV": -0.3}, "Sn 5p": {"electrons_per_atom": 0.9, "centre_eV": -3.5, "lower_mark_eV": -5.6, "upper_mark_eV": -0.5}, "F 2p": {"electrons_per_atom": 5.7, "centre_eV": -4.11, "lower_mark_eV": -5.9, "upper_mark_eV": -2.8}}, "shares_within_0.3_eV_of_the_valence_band_top_percent": {"Sn 5s": 54, "F 2p": 29, "Sn 5p": 15, "the rest": 1}, "shares_within_0.3_eV_of_the_conduction_band_bottom_percent": {"Sn 5p": 67, "F 2p": 12, "Sn 5s": 7, "Ca 3d": 2, "the rest": 12}, "shares_of_the_highest_filled_state_percent": {"Sn 5s": 55, "F 2p": 29, "Sn 5p": 16, "the rest": 1}, "shares_of_the_lowest_empty_state_percent": {"Sn 5p": 67, "F 2p": 13, "Sn 5s": 6, "Ca 3d": 3, "the rest": 11}}, "structure": {"cell": {"a": 9.589, "b": 11.355, "c": 5.37, "beta": 103.34}, "sites": [["Ca", "4e", 0, 0.1215, 0.25], ["Sn", "8f", 0.1749, 0.3873, 0.1035], ["F", "8f", 0.1268, 0.3023, 0.4141], ["F", "8f", 0.14, 0.0409, 0.6177], ["F", "8f", 0.1357, 0.1971, -0.0191]], "relaxed_in": "r²SCAN", "starting_structure": "a calculated one from the Alexandria database"}, "ground_state": {"method": "r²SCAN", "program": "our DFT code", "energy_above_hull_meV_per_atom": 47, "magnetic_order": "none"}, "notes_on_the_results": {"notes": ["The remaining notes are on the crystal's structure and ground state.", "The crystal's relaxation moved far from the starting structure.", "The crystal lies 47 meV per atom above another structure of this formula, a measured one (COD 1526708) in space group P-1."]}, "run_times": {"this_property": ["Our DFT code, r²SCAN single point with density of states, 2 runs (18 atoms, 80 k-points, 704-point k-mesh for the density of states): 26 to 34 s each on 16 vCPUs (AMD EPYC).", "Of these, the runs added for the analysis of the shells (methods run: r²SCAN) used 6.9 vCPU-minutes.", "Of these, the runs added for the analysis of the band edges (methods run: r²SCAN) used 9.1 vCPU-minutes.", "A calculation may also rest on runs that weren't added for it."]}}